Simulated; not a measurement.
{"fragment": "C2H5", "formula": "C2H5", "covered_by": "I*, 5 in the cell, or 5.0 a nm²", "face": "Rh(111)", "about": "Part of a network of reactions for the thermal atomic layer deposition of Rh on itself. The slab was cut from the crystal at rev-vdW-DF2's lattice (a = 3.811 Å), and is 6.6 Å thick, with its lowest 50% of atoms held. In rev-vdW-DF2's tests of this slab with Cl, CO and an adatom, a finer k-mesh than the energies' moved an energy of adsorption by up to 0.01 eV (0.6%), a wider cell (where the site was the same) by 0.04 eV (2.1%), and more held layers by 0.06 eV (3.0%), where the percentages are of those energies' mean size. The clean slab has no moment in rev-vdW-DF2, but r²SCAN+rVV10 has a magnetic state that is 3 meV an atom lower, which isn't used.", "method": "Plane-wave PAW DFT in our DFT code. rev-vdW-DF2 made the structures and vibrations, from starts that learned potentials proposed, and r²SCAN+rVV10, optB88-vdW and RPBE are single points on those structures. optB88-vdW is close kin to rev-vdW-DF2, so their agreement shows little. RPBE has no dispersion, so it binds large fragments too weakly, to the slab and to each other. A star marks what is adsorbed. Energies are electronic, with no zero-point energy unless they say so. PET-MAD ran with D3 dispersion. The slab is Rh64, with its lowest 32 atoms held, in a cell of 1.01 nm² by 25 Å, with a dipole correction. Its k-mesh is 2×2 shifted for structures and 3×3 shifted for energies, which are extrapolated from a Gaussian smearing of 0.2 eV. Each energy had a search for lower electronic states. rev-vdW-DF2's also tested for a magnet, and the other methods have spin only where it found one. In a bond or a structure the slab's atoms are marked (s) and the layer's (l), and z is from the slab's highest atom under the layer alone. Atoms count as bonded within 1.22 times the sum of their covalent radii plus 0.1 Å, and hollows of different stacking aren't told apart. Wavenumbers are with the slab held still, so by the reduced mass the stretch of a bond to one of its atoms is too low, by up to about half where that atom is much the lighter. The layer is held still too, so the stretch of a heavy atom's bond to one of its light atoms can be several times too low. The layer's copies are spectators, and whatever the equation names is added to them. Every structure has that same count, which stay whole on the slab but are arranged anew, and its energy is taken against the layer alone, as its own search arranged it, which needn't be the lowest way. What is added can squeeze the spectators into the rest of a small cell, which can cost more than on a wide face at this coverage. Only a metal atom that is added, bare or in a complex, may bond to spectators, and not if one of its ligands is their like. Any other bond to one counts as another species, and so as another step. Whether such a layer would form, or last at a process's temperature, isn't tested here.", "the_layer_alone_in_rev-vdW-DF2": {"copies_by_their_bonds": {"I to 3 Rh": 4, "I to 2 Rh": 1}}, "known_errors": ["Against 9 binding energies of H, O and small molecules on Ru, Rh and Ir, derived from measurements, the mean absolute error was 0.33 eV (29% of the mean size) in rev-vdW-DF2, 0.49 (43%) in r²SCAN+rVV10, 0.33 (29%) in optB88-vdW and 0.29 (25%) in RPBE. In rev-vdW-DF2, all of them were too strong. RPBE's error is mostly that of NH₃ and two alkanes, which it binds too weakly or not at all. In rev-vdW-DF2, 7 differences between them of over 0.2 eV (0.61 on average) were 25% off, and 100% had the right sign. So rev-vdW-DF2 missed our pass mark (0.2 eV and 25%, with differences under 50% off and 85% right in sign). Trends between faces are barely tested. No measured case had a halogen, a precursor or a large ligand, or was on Mo or a compound.", "That check is of clean faces. Among spectators only two values were checked, water's binding among O on Ru and CO's barrier to burning among O on Rh (with 0.44 of a layer, against the measured 0.5), and the mean absolute error was 0.18 eV (20% of the mean size) in rev-vdW-DF2, 0.33 (37%) in r²SCAN+rVV10, 0.18 (21%) in optB88-vdW and 0.27 (30%) in RPBE. These are too few for a pass.", "A lower arrangement may exist. A fragment that is no step's reactant has seldom had such a start.", "Of 161 random states and tops on covered faces, a search twice as long from another seed found one lower by over 0.1 eV for 29 (18%), by 1.12 eV at most, and only a higher one for 25. It found one for 1 of the 2 that had none.", "In 14 random cases with no spin in the narrower cells, VASP's r²SCAN+rVV10 gave the saddles' heights over their two ends within 0.008 eV of this program's on average (1.0% of their mean size), and 0.04 eV at worst."], "search": "The learned potential PET-MAD relaxed 72 starts, and then 32 changes to the lowest. Some were set aside, as it bonded to a spectator (18 starts). Another learned potential relaxed the lowest again. DFT relaxed 5 of the proposed structures.", "reaction": "2 CH4(g) → C2H5* + 1.5 H2(g)", "its_energy_eV": {"covered": {"rev-vdW-DF2": 1.52, "r²SCAN+rVV10": 1.57, "optB88-vdW": 1.46, "RPBE": 2.56, "range": "1.10 eV, 62% of their mean size (0.11 eV without RPBE)", "signs": "agree"}, "clean": {"rev-vdW-DF2": 0.95, "r²SCAN+rVV10": 0.95, "optB88-vdW": 0.91, "RPBE": 1.75}}, "rise_from_the_clean_face_eV": {"rev-vdW-DF2": 0.57, "r²SCAN+rVV10": 0.62, "optB88-vdW": 0.55, "RPBE": 0.82, "range": "0.27 eV, 42% of their mean size (0.07 eV without RPBE)", "signs": "agree"}, "in_rev-vdW-DF2": {"bonded": "C to 1 Rh", "bonded_on_the_clean_face": "C to 1 Rh", "bonds_to_the_slab_Å": {"C1–Rh(s)": [2.12]}, "own_bonds_Å": {"C1–H2": 1.1, "C1–H3": 1.1, "C1–C4": 1.51, "C4–H5": 1.11, "C4–H6": 1.1, "C4–H7": 1.1}, "bader_charge_e": -0.15, "bader_charges_e": {"C1": -0.12, "H2": -0.0, "H3": -0.01, "C4": 0.02, "H5": -0.01, "H6": -0.01, "H7": -0.02}, "work_function_eV": {"the_layer_alone": 4.5, "with_it": 4.46}, "wavenumbers_cm-1": "105 167 184 214 296 389 576 891 917 998 1107 1205 1338 1383 1419 1438 2889 2959 2977 3006 3029", "to_the_nearest_spectators_Å": ["H2–I(l) 2.68", "H7–I(l) 2.79", "H3–I(l) 2.86"], "structure_Å": "C1 0.00 0.00 2.28; H2 1.05 -0.26 2.46; H3 -0.60 -0.91 2.42; C4 -0.44 1.06 3.27; H5 -0.10 0.75 4.28; H6 -0.03 2.06 3.07; H7 -1.54 1.14 3.32; Rh(s) 0.09 0.26 0.18; I(l) 2.96 -2.15 2.30; I(l) -2.71 3.38 2.14; I(l) -1.21 -3.69 2.18"}, "run_times": ["a search for a fragment's layers with the learned potential PET-MAD (74 atoms): 710 s on 16 vCPUs (AMD EPYC).", "anneals by molecular dynamics, and relaxations with a learned potential, and not DFT (69 atoms): 116 s on one shared H100.", "relaxations with a learned potential, and not DFT, 2 runs (69 to 76 atoms): 1 s each on one shared H100.", "rev-vdW-DF2 relaxation of a slab in our DFT code, 9 runs (69 to 76 atoms): 35 to 171 s each on 16 vCPUs (AMD EPYC, Intel Xeon).", "rev-vdW-DF2 single point on a slab in our DFT code, with a search for lower electronic states, 4 runs (69 to 76 atoms): 20 to 567 s each on 16 vCPUs (AMD EPYC, Intel Xeon).", "a search for a fragment's poses with the learned potential PET-MAD (71 atoms): 127 s on 16 vCPUs (AMD EPYC).", "a search for a fragment's poses among spectators with the learned potential PET-MAD (76 atoms): 274 s on 16 vCPUs (AMD EPYC).", "r²SCAN+rVV10 single point on a slab in our DFT code, with a search for lower electronic states, 2 runs (69 to 76 atoms): 225 to 294 s each on 16 vCPUs (Intel Xeon).", "optB88-vdW single point on a slab in our DFT code, with a search for lower electronic states, 2 runs (69 to 76 atoms): 55 to 69 s each on 16 vCPUs (AMD EPYC, Intel Xeon).", "RPBE single point on a slab in our DFT code, with a search for lower electronic states, 2 runs (69 to 76 atoms): 37 to 181 s each on 16 vCPUs (AMD EPYC, Intel Xeon).", "rev-vdW-DF2 force constants of an adsorbate by finite differences in our DFT code, 2 runs (76 atoms): 328 to 459 s each on 16 vCPUs (AMD EPYC)."]}